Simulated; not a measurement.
{"formula": "C4H8Cl2CoO2", "space_group": "C2/c", "property": "band gap", "method": {"name": "HSE06, without phonons or spin–orbit coupling", "program": "dft", "known_error": "In our tests on 44 magnetic insulators of 3d metals, HSE06 missed the measured gap, mostly an edge of absorption, by 0.7 eV on average, and was usually too wide."}, "notes": ["The least direct gap is taken within one spin.", "Excitations within a partly filled d shell can absorb light far below this gap.", "Coordinates of k are in the reciprocal axes of the conventional cell.", "The remaining notes are on the crystal's structure and ground state.", "r²SCAN+rVV10 can choose the wrong magnetic order, or give one to a crystal that really has none."], "caution": "The crystal's structure or ground state is in some doubt; see the notes after the results.", "values": {"band_gap_eV": 4.5, "gap_type": "between opposite spins", "valence_top_at": "zone-boundary point k = (0, 1, 0)", "conduction_bottom_at": "Γ", "least_direct_gap_eV": 4.55, "least_direct_gap_at": "Γ"}, "structure": {"cell": {"a": 8.14, "b": 13.801, "c": 6.37, "beta": 103.77}, "sites": [["Co", "4e", 0, 0.0543, 0.25], ["H", "8f", 0.0495, 0.2467, 0.0378], ["H", "8f", 0.1128, 0.2165, 0.695], ["H", "8f", 0.1267, 0.3922, 0.6164], ["H", "8f", 0.1461, 0.3663, 0.3495], ["C", "8f", 0.0866, 0.2425, 0.5282], ["C", "8f", 0.1697, 0.3389, 0.5154], ["O", "8f", 0.1504, 0.1712, 0.4025], ["Cl", "8f", 0.1772, 0.0589, 0.9861]], "relaxed_in": "r²SCAN+rVV10", "starting_structure": "a measured one from the Crystallography Open Database"}, "ground_state": {"method": "r²SCAN+rVV10", "program": "dft", "energy_above_hull_meV_per_atom": 171, "band_gap_eV": 1.63, "magnetic_order": "ferromagnetic", "kind_of_order_is_decided_in_this_method": false}, "notes_on_the_results": {"notes": ["The valence top is in the majority spin, and the conduction bottom in the other.", "The remaining notes are on the crystal's structure and ground state.", "The magnetic order is undecided, since the lowest states are too close to rank with confidence."]}, "run_times": {"this_property": ["HSE06 single point with band energies (34 atoms, 24 k-points, bands at 4 k-points, spin-polarised): 75 s on 16 vCPUs (AMD EPYC)."]}}